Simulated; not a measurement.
{"formula": "BaC2", "space_group": "I4/mmm", "property": "relaxed structure and ground state", "method": {"name": "BLYP", "program": "dft", "in_general": "The crystal is relaxed with density functional theory in a plane-wave PAW code, using BLYP, a GGA functional, with spin. DFT starts from a learned potential's guess (PET-MAD or PET-OMat) where that lies near the starting structure, and from the starting structure too where the guess goes far. A few collinear magnetic orders are tried wherever a moment survives, and the relaxation keeps the starting symmetry unless such an order lowers it. All this is at 0 K, for perfectly ordered crystals, without zero-point energy, spin–orbit coupling, a Hubbard U or long-range dispersion forces."}, "values": {"volume_Å3_per_atom": 24.34, "density_g_per_cm3": 3.67, "formation_energy_eV_per_atom": -0.15, "band_gap_eV": 1.89, "least_direct_gap_eV": 2.55, "magnetic_order": "none"}, "structure": {"cell": {"a": 4.476, "c": 7.291}, "sites": [["Ba", "2a", 0, 0, 0], ["C", "4e", 0, 0, 0.4136]], "relaxed_in": "BLYP", "starting_structure": "a calculated one from the Materials Project", "before_relaxation": {"space_group": "I4/mmm", "cell": {"a": 4.407, "c": 7.269}, "sites": [["Ba", "2a", 0, 0, 0], ["C", "4e", 0, 0, 0.413]]}}, "notes_on_the_results": {"notes": ["Relaxed BaC₂: space group I4/mmm, 3 atoms in the primitive cell, 24.34 Å³ per atom, 3.67 g/cm³", "Neighbours: Ba has 10 C (2 at 3.02 and 8 at 3.23 Å). C has 1 C at 1.26 Å and 5 Ba (1 at 3.02 and 4 at 3.23 Å).", "Formation energy: −0.150 eV per atom, from bcc Ba (space group Im-3m) and graphite (space group P6_3/mmc).", "Magnetism: no moments survive from a start with parallel spins.", "Band gap (BLYP): 1.89 eV, indirect, from the zone-boundary point k = (0.5, 0, 0.5) to the zone-boundary point k = (0.5, 0.5, 0). The least direct gap is 2.55 eV, at a point near k = (0.5, 0.5, 0.09). Here k is in the reciprocal axes of the conventional cell."]}, "run_times": {"this_calculation": ["BLYP single point, 2 runs (3 atoms): 5 s (600 k-points) and 6 s (128 k-points, spin-polarised) on 4 vCPUs (Intel Xeon).", "BLYP relaxation (3 atoms, 128 k-points, 6 steps): 7 s on 4 vCPUs (Intel Xeon).", "BLYP single point with band energies, 3 runs (3 atoms, 5×5×5 k-mesh): from 3 s (bands at 29 k-points) to 6 s (bands at 94 k-points) on 4 vCPUs (Intel Xeon), summing to 13 s.", "Together these used 2.1 vCPU-minutes."]}}